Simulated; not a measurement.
{"series": "dissociative adsorption, as the site changes (reaction: SiH₃CH₃(g) → SiH₂CH₃* + H*; crystal: Ge; face: (001)-2×1; cover of the other sites: none; site's atoms: Ge and Sn)", "what_changes": "the site", "about": "These values are gathered from the members' own records, and the series may have further members that aren't given here. A pair of members is compared in the methods that have both. The methods disagree on it if two put it in opposite orders, each by more than any stated margin, and it's otherwise too close to tell if one is within that margin. Signs are counted likewise. A percentage is null where the mean size is within the margin. Agreement between methods doesn't show that they're right.", "quantities": [{"quantity": "the adsorption energy, in eV", "methods_and_checks": ["Plane-wave PAW DFT on slabs in the DFT code, with no zero-point terms. A learned potential proposed the structures, r²SCAN+rVV10 converged them, and any other method is a single point on those. This sort of step missed our check against measurements. Against 3 measured activation energies of hydrides' and HCl's sticking on Si(001) and Ge(001), with zero-point terms added and the lowest of our mechanisms for each, r²SCAN+rVV10 was off by 0.33 eV on average (98% of their mean size), and too low in each. On the same structures the error was 0.26 eV (77%) in HSE06-D3(BJ), 0.21 eV (62%) in rev-vdW-DF2, 0.19 eV (57%) in RPBE. An apparent activation energy of sticking is only a rough measure of the saddle's energy from the gas. RPBE has no dispersion term, so can put a state that dispersion binds, as it does a large adsorbed molecule, far too high. The methods' agreement is therefore also counted without it."], "members": [{"member": "at neighbouring atoms of two dimers in one row (bare Ge and bare Sn)", "r²SCAN+rVV10": -0.49, "HSE06-D3(BJ)": -0.64, "rev-vdW-DF2": -0.37, "RPBE": 0.29}, {"member": "at the two atoms of one dimer (bare Ge and bare Sn)", "note": "Its own record lists a doubt. Its reaction energy is for the product in which SiH₂CH₃ goes to the Sn atom and H to the Ge atom, and its other values are for a path on which SiH₂CH₃ goes to the Ge atom and H to the Sn atom.", "r²SCAN+rVV10": -0.51, "HSE06-D3(BJ)": -0.6, "rev-vdW-DF2": -0.4, "RPBE": 0.12}], "agreement": {"margin": 0.03, "all methods but RPBE": {"on_each_member's_sign": {"agree": 2, "disagree": 0}, "on_each_pair's_order": {"agree": 0, "disagree": 0, "too_close_to_tell": 1}}, "all methods": {"on_each_member's_sign": {"agree": 0, "disagree": 2}, "on_each_pair's_order": {"agree": 0, "disagree": 1}}, "HSE06-D3(BJ) against r²SCAN+rVV10": {"on_each_member's_sign": {"agree": 2, "disagree": 0}, "on_each_pair's_order": {"agree": 0, "disagree": 0, "too_close_to_tell": 1}, "mean_difference": -0.12, "mean_absolute_difference_as_percent_of_the_mean_size": 24.0, "mean_absolute_difference_in_changes_between_members_as_percent_of_their_mean_size": null}, "rev-vdW-DF2 against r²SCAN+rVV10": {"on_each_member's_sign": {"agree": 2, "disagree": 0}, "on_each_pair's_order": {"agree": 0, "disagree": 0, "too_close_to_tell": 1}, "mean_difference": 0.115, "mean_absolute_difference_as_percent_of_the_mean_size": 23.0, "mean_absolute_difference_in_changes_between_members_as_percent_of_their_mean_size": null}, "RPBE against r²SCAN+rVV10": {"on_each_member's_sign": {"agree": 0, "disagree": 2}, "on_each_pair's_order": {"agree": 0, "disagree": 0, "too_close_to_tell": 1}, "mean_difference": 0.705, "mean_absolute_difference_as_percent_of_the_mean_size": 141.0, "mean_absolute_difference_in_changes_between_members_as_percent_of_their_mean_size": null}}}, {"quantity": "the reaction energy, in eV", "methods_and_checks": ["Plane-wave PAW DFT on slabs in the DFT code, with no zero-point terms. A learned potential proposed the structures, r²SCAN+rVV10 converged them, and any other method is a single point on those. This sort of step missed our check against measurements. Against 3 measured activation energies of hydrides' and HCl's sticking on Si(001) and Ge(001), with zero-point terms added and the lowest of our mechanisms for each, r²SCAN+rVV10 was off by 0.33 eV on average (98% of their mean size), and too low in each. On the same structures the error was 0.26 eV (77%) in HSE06-D3(BJ), 0.21 eV (62%) in rev-vdW-DF2, 0.19 eV (57%) in RPBE. An apparent activation energy of sticking is only a rough measure of the saddle's energy from the gas. RPBE has no dispersion term, so can put a state that dispersion binds, as it does a large adsorbed molecule, far too high. The methods' agreement is therefore also counted without it."], "members": [{"member": "at neighbouring atoms of two dimers in one row (bare Ge and bare Sn)", "r²SCAN+rVV10": -1.06, "HSE06-D3(BJ)": -1.12, "rev-vdW-DF2": -0.72, "RPBE": -0.26}, {"member": "at the two atoms of one dimer (bare Ge and bare Sn)", "note": "Its own record lists a doubt. Its reaction energy is for the product in which SiH₂CH₃ goes to the Sn atom and H to the Ge atom, and its other values are for a path on which SiH₂CH₃ goes to the Ge atom and H to the Sn atom.", "r²SCAN+rVV10": -1.32, "HSE06-D3(BJ)": -1.41, "rev-vdW-DF2": -0.94, "RPBE": -0.48}], "agreement": {"margin": 0.03, "all methods but RPBE": {"on_each_member's_sign": {"agree": 2, "disagree": 0}, "on_each_pair's_order": {"agree": 1, "disagree": 0}}, "all methods": {"on_each_member's_sign": {"agree": 2, "disagree": 0}, "on_each_pair's_order": {"agree": 1, "disagree": 0}}, "HSE06-D3(BJ) against r²SCAN+rVV10": {"on_each_member's_sign": {"agree": 2, "disagree": 0}, "on_each_pair's_order": {"agree": 1, "disagree": 0}, "mean_difference": -0.075, "mean_absolute_difference_as_percent_of_the_mean_size": 6.3, "mean_absolute_difference_in_changes_between_members_as_percent_of_their_mean_size": 11.5}, "rev-vdW-DF2 against r²SCAN+rVV10": {"on_each_member's_sign": {"agree": 2, "disagree": 0}, "on_each_pair's_order": {"agree": 1, "disagree": 0}, "mean_difference": 0.36, "mean_absolute_difference_as_percent_of_the_mean_size": 30.3, "mean_absolute_difference_in_changes_between_members_as_percent_of_their_mean_size": 15.4}, "RPBE against r²SCAN+rVV10": {"on_each_member's_sign": {"agree": 2, "disagree": 0}, "on_each_pair's_order": {"agree": 1, "disagree": 0}, "mean_difference": 0.82, "mean_absolute_difference_as_percent_of_the_mean_size": 68.9, "mean_absolute_difference_in_changes_between_members_as_percent_of_their_mean_size": 15.4}}}]}